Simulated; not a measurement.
{"formula": "Ti4CBi2", "space_group": "I4/mmm", "property": "relaxed structure and formation energy", "method": {"name": "r²SCAN", "program": "dft", "known_error": "On compounds other than oxides and halides in our tests, it missed measured formation enthalpies by 0.06 eV per atom and volumes by 1.6% on average. Its competing phases and elements may have used any of our builds. Put on one zero, their energies agreed within 0.13 meV per atom in nine of ten, but about one magnetic run in fifty ended in another state."}, "notes": ["A learned potential took the relaxation's first steps, and DFT finished it. No distortion of lower symmetry was looked for, except any that an order of spins or orbitals brings, so the crystal may be unstable against one.", "The values with spin–orbit coupling rest on a further run, with no atom moved and the spins started along c. All the others leave it out. In our tests on four compounds of Pb, formation energies lay 0.12 eV per atom below measured enthalpies on average without the coupling, and 0.03 below with it.", "The hull is built from a list of measured and predicted phases of these elements, in the same method. Most of those were relaxed by a learned potential and then loosely by DFT, which in a few left the potential's cell as it was.", "In our tests the cohesive energies of 22 transition metals missed by 0.4 eV per atom on average, and a compound carries its elements' errors in proportion.", "Without spin–orbit coupling, which lowers free atoms of Tl, Pb, Bi and Po, the cohesive energy is too high.", "The states at the Fermi level are averaged over about 0.1 eV.", "A label such as Ti1 counts that element's sites, in the structure's order.", "The formation energy is relative to ω-Ti (lower in r²SCAN than its usual form), graphite and rhombohedral Bi.", "Our list of phases has no other structure of this formula, so none was compared.", "r²SCAN can give a metal moments that are too large, or that the real one lacks, and can choose the wrong order."], "structure": {"cell": {"a": 4.257, "c": 14.409}, "sites": [["Ti", "4c", 0, 0.5, 0], ["Ti", "4e", 0, 0, 0.1437], ["C", "2a", 0, 0, 0], ["Bi", "4e", 0, 0, 0.351]], "relaxed_in": "r²SCAN", "before_relaxation": {"source": "a calculated one from the Alexandria database", "space_group": "I4/mmm", "cell": {"a": 4.231, "c": 14.583}, "sites": [["Ti", "4c", 0, 0.5, 0], ["Ti", "4e", 0, 0, 0.1425], ["C", "2a", 0, 0, 0], ["Bi", "4e", 0, 0, 0.3481]]}}, "values": {"formation_energy_eV_per_atom": -0.462, "energy_above_hull_meV_per_atom": 32, "cohesive_energy_eV_per_atom": 4.88, "band_gap_eV": 0.0, "states_at_fermi_level_per_eV_per_atom": 0.48, "unenhanced_sommerfeld_coefficient_mJ_per_K2_per_mol_of_atoms": 1.14, "density_g_per_cm3": 7.9, "volume_Å3_per_atom": 18.66, "magnetic_order": "antiferromagnetic", "kind_of_order_is_decided_in_this_method": true, "net_moment_μB_per_formula_unit": 0.0, "formation_energy_with_spin_orbit_eV_per_atom": -0.44, "band_gap_with_spin_orbit_eV": 0.0, "states_at_fermi_level_with_spin_orbit_per_eV_per_atom": 0.47, "dimensions_of_bonding": 3, "is_polar": false, "nearest_neighbours_Å": {"Ti–C": 2.07, "Ti–Bi": 2.99}, "neighbours": {"Ti1": "2 C at 2.13 Å (180° apart), 8 Ti (4 at 2.97 and 4 at 3.01 Å) and 4 Bi at 3.02 Å", "Ti2": "1 C at 2.07 Å, 4 Ti at 2.97 Å and 5 Bi (1 at 2.99 and 4 at 3.01 Å)", "C": "6 Ti (2 at 2.07 and 4 at 2.13 Å) [CTi₆ octahedron]", "Bi": "9 Ti (1 at 2.99, 4 at 3.01 and 4 at 3.02 Å)"}, "lowest_mixture_of_other_formulas": [{"formula": "Ti3CBi", "space_group": "Cmcm", "share_of_atoms": 0.536, "formation_energy_eV_per_atom": -0.588, "structure_is_from": "OQMD"}, {"formula": "Ti5Bi4", "space_group": "I4/m", "share_of_atoms": 0.321, "formation_energy_eV_per_atom": -0.259, "structure_is_from": "Alexandria"}, {"formula": "Ti2CBi", "space_group": "P2_1/m", "share_of_atoms": 0.143, "formation_energy_eV_per_atom": -0.673, "structure_is_by_analogy": true}], "energy_above_that_mixture_meV_per_atom": 32}, "run_times": {"relaxation_and_ground_state": ["The learned potential PET-MAD, first guess at the structure, which DFT may not use (7 atoms): 12 s on 4 vCPUs (AMD EPYC).", "r²SCAN single point, 14 runs: from 7 s (7 atoms, 243 k-points, light settings) to 33 s (14 atoms, 128 k-points, spin-polarised, light settings) on 4 vCPUs (AMD EPYC), summing to 5.1 min.", "r²SCAN single point, 2 runs (14 atoms, 128 k-points, spin-polarised, light settings): 8 to 10 s each on 16 vCPUs (AMD EPYC).", "r²SCAN relaxation, 5 runs (spin-polarised): from 11 s (7 atoms, 288 k-points, 6 steps) to 30 s (14 atoms, 320 k-points, 3 steps) on 16 vCPUs (AMD EPYC), summing to 1.9 min.", "r²SCAN single point (7 atoms, 243 k-points, spin-polarised, light settings): 2.2 min on 4 vCPUs (AMD EPYC).", "r²SCAN single point with band energies (14 atoms, 320 k-points, bands at 166 k-points, spin-polarised): 51 s on 16 vCPUs (AMD EPYC).", "r²SCAN single point with density of states (14 atoms, 90 k-points, 720-point k-mesh for the density of states, spin-polarised): 32 s on 16 vCPUs (AMD EPYC).", "r²SCAN+SOC single point with density of states (14 atoms, 90 k-points, 720-point k-mesh for the density of states): 86 s on 16 vCPUs (AMD EPYC).", "Together these used 1.8 vCPU-hours."]}}